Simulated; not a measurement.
{"material": "amorphous SiO₂/largely crystalline HfO₂ with an oxide layer of 50% Al and 50% Eu", "family": "dipole layers between amorphous silica and largely crystalline hafnia", "design": {"dopant": "Eu", "codopant": "Al", "share": 50}, "added_cations_1e14_per_cm2": {"Al": 3.63, "Eu": 3.63}, "method": "Learned potentials made this structure. NEP89 quenched the two films, and PET-MAD relaxed them, and then, with every mass set to 25 u, melted the middle of the stack at 5000 K, held it at 3200 K for 4.5 ps, cooled it to 1400 K in 9 ps and then to 100 K, and relaxed it. r²SCAN in VASP at 420 eV (PAW, Γ point, dipole correction) then relaxed it for up to 12 steps, towards 0.12 eV/Å. Atoms tagged 0 stayed where the potentials put them, and those tagged 2 moved as one body. A threshold shift is the vacuum step of a blank, which is the same stack with a layer of HfO₂, less this stack's. The learned potential is poor for open 4f shells, so it melted Y in place of Eu, and only the DFT relaxation tells the two apart. There Eu is trivalent, with its 4f electrons held in the core, so their levels are left out of the gap. Our DFT code has no PAW file of Eu, Gd or Yb with 4f in the core, so VASP calculated these cells. The undoped ones are our DFT code's.", "check_against_measurements": "This method missed its check: for six elements, differences between mean shifts were 0.32 V off, where 0.25 was allowed and predicting no change gives 0.44. That supports a large change's direction, and not its size. The other quantities are unchecked. Measured with Al alone, in other stacks: +40 mV for each 10¹⁴/cm² (Suarez-Segovia et al., IEEE Electron Device Letters), and +0.12 V for 0.56 nm of its oxide (Zheng et al., IEEE Transactions on Electron Devices, 2022). No measured shift was compared for Eu.", "limits": "There is no silicon channel, gate metal or fixed charge, and the layer was put at the interface by hand. The potentials have no explicit long-range electrostatics. PET-MAD's energies favour large dipoles more than r²SCAN's do, so it probably exaggerates differences between layers. The slab's free faces can set its gap. The melt's height is fixed by an assumed volume for each oxide, which the added thickness mostly repeats.", "note": "This is one small glass. Its step scatters from glass to glass by 0.6 to 1.2 V, depending on the layer, so only the mean of many is a prediction. A state's shares are of its weight inside VASP's PAW spheres, and another division would give other shares.", "zero_of_the_shifts": "The blank only adds HfO₂ to HfO₂, which should shift nothing, yet its vacuum step lies 0.26 ± 0.05 V from that of the stack with no layer, for an unknown cause. So the zero of these shifts is unsure by about that much, and those from the blank were mostly more negative than the measured ones. This layer's mean shift is negative from the blank and positive from the stack with no layer, so the calculation doesn't show which way it moves a threshold.", "threshold_shift_of_all_cells_V": {"mean": -0.202, "standard_error": 0.072, "cells": 128, "mean_from_the_stack_with_no_layer": 0.062}, "r2SCAN": {"vacuum_step_hafnia_less_silica_eV": -1.204, "slab_gap_eV": 3.941, "highest_filled_state_shares": {"O": 0.91, "Si": 0.0, "Hf": 0.03, "Eu": 0.05, "Al": 0.0}, "lowest_empty_state_shares": {"O": 0.15, "Si": 0.0, "Hf": 0.85, "Eu": 0.0, "Al": 0.0}, "threshold_shift_V": -0.637, "largest_force_left_eV_per_angstrom": 0.344, "dopants": {"Al": {"effective_coordination_number": 3.92, "oxygen_bond_angstrom": 1.766, "share_of_its_oxygens_on_Si": 0.15, "share_of_its_oxygens_on_Hf": 0.69}, "Eu": {"effective_coordination_number": 4.84, "oxygen_bond_angstrom": 2.279, "share_of_its_oxygens_on_Si": 0.33, "share_of_its_oxygens_on_Hf": 0.56}}, "Si_O_Si_bridges": 44, "oxygens_on_one_Si": 8, "O_O_bonds": 0}, "structure_from_the_learned_potentials": {"cell_angstrom": [10.5, 10.5, 29.0], "elements": "O Si O Si O O Si Si O Si O Si O O O O Si O O O O Si Si O O O Si O O O O O Si O O O O Si O O O O Si O O Si Si Si O O O Si O O Si O O O O O O Si Si O O O O O Si Si Si Si O Hf O O Hf O O O Hf Hf O O O Hf O Hf O Hf O O Hf O O O O Hf O O O O O Hf Hf O O Hf Hf O O Hf Hf O Hf O O Hf O O O O O O O O Hf O Hf O Hf O O O O O O Hf O O O Hf Hf Hf Eu Eu Eu O Eu O O O O Al Al O Al O O Al O O O O", "tags": "00111000011111000101011110011001010101110110101111110011011000000000001111222222211212111121222212111111212122222222212111122221112212121111211111111111111111111111", "positions_angstrom": [[10.264, 2.8, 5.43], [2.263, 7.018, 6.974], [8.452, 5.312, 12.827], [8.858, 1.891, 13.726], [3.722, 6.304, 10.827], [3.798, 2.827, 8.219], [10.419, 5.594, 7.47], [8.931, 3.667, 5.938], [3.517, 6.931, 5.971], [5.026, 5.367, 10.856], [4.292, 1.159, 10.085], [3.848, 2.694, 9.818], [0.417, 2.787, 11.751], [5.636, 9.536, 10.9], [2.628, 7.058, 8.554], [5.298, 7.05, 7.795], [6.586, 6.3, 8.387], [7.914, 1.078, 14.743], [7.691, 7.498, 8.452], [8.614, 6.434, 10.587], [1.378, 5.684, 6.791], [0.795, 1.245, 12.194], [5.663, 9.209, 12.553], [9.202, 2.2, 9.802], [0.716, 0.129, 11.017], [4.754, 1.205, 6.278], [3.985, 2.627, 6.615], [6.823, 1.348, 10.137], [1.778, 4.613, 12.852], [5.816, 10.239, 8.248], [1.142, 0.468, 6.06], [5.11, 7.807, 13.08], [9.658, 3.0, 8.5], [4.776, 10.465, 13.222], [2.437, 2.69, 6.066], [4.828, 3.819, 10.472], [10.167, 6.987, 8.246], [7.676, 5.367, 11.432], [2.462, 3.09, 10.504], [7.191, 9.347, 13.065], [7.506, 3.908, 5.152], [1.603, 8.153, 10.549], [5.651, 0.263, 9.835], [3.308, 9.922, 7.37], [10.124, 0.836, 13.333], [5.055, 7.336, 6.208], [0.668, 9.394, 9.967], [9.034, 7.431, 9.366], [6.193, 5.915, 9.869], [7.638, 3.962, 10.624], [9.627, 8.816, 9.95], [1.484, 4.029, 11.409], [1.452, 8.335, 6.466], [1.031, 9.946, 8.466], [2.284, 6.724, 10.117], [2.29, 1.215, 12.832], [5.306, 8.948, 5.984], [1.339, 5.433, 10.495], [6.073, 5.438, 12.13], [5.923, 6.235, 5.342], [10.247, 4.506, 8.652], [1.723, 9.815, 7.045], [6.281, 4.722, 5.913], [6.855, 5.044, 7.403], [4.933, 3.802, 5.985], [8.547, 2.899, 7.321], [9.44, 5.187, 6.248], [0.447, 2.175, 7.915], [0.943, 2.064, 6.345], [4.836, 10.209, 6.942], [3.349, 0.493, 13.852], [7.902, 2.372, 10.752], [4.468, 7.063, 15.901], [0.826, 9.282, 18.301], [0.713, 6.527, 23.784], [0.708, 8.969, 23.846], [9.463, 2.581, 23.423], [2.459, 6.576, 21.826], [4.209, 6.526, 23.783], [2.46, 1.329, 21.842], [2.459, 7.822, 23.415], [4.209, 4.311, 18.263], [2.367, 0.167, 18.201], [9.46, 9.301, 22.033], [7.498, 9.422, 16.246], [5.962, 2.581, 23.424], [4.231, 0.466, 20.114], [6.211, 1.57, 19.72], [2.784, 8.258, 18.02], [2.576, 6.86, 19.688], [5.957, 6.58, 21.825], [0.77, 8.476, 16.448], [0.712, 5.164, 22.308], [2.46, 4.047, 22.026], [7.711, 8.969, 23.848], [0.711, 3.726, 23.842], [7.688, 0.184, 20.273], [9.46, 7.825, 23.416], [0.542, 5.312, 15.442], [0.717, 7.801, 19.63], [5.826, 0.649, 18.043], [5.729, 5.748, 18.086], [2.836, 3.232, 19.332], [9.588, 6.339, 19.582], [4.21, 10.415, 22.324], [0.691, 0.066, 20.208], [9.463, 6.577, 21.829], [1.116, 4.112, 18.223], [7.712, 10.417, 22.326], [5.962, 4.051, 22.029], [7.712, 1.284, 23.801], [2.461, 2.579, 23.424], [0.71, 10.416, 22.324], [9.464, 4.047, 22.024], [7.714, 5.163, 22.305], [0.714, 1.282, 23.8], [4.208, 8.967, 23.844], [9.388, 1.137, 19.638], [4.212, 1.281, 23.799], [7.413, 5.16, 15.682], [4.202, 5.516, 20.166], [7.69, 5.64, 20.066], [0.46, 2.358, 19.042], [5.962, 9.305, 22.036], [7.714, 3.726, 23.838], [5.961, 1.333, 21.842], [5.96, 7.823, 23.415], [5.662, 3.383, 19.306], [4.452, 9.568, 18.519], [9.411, 10.184, 18.21], [4.21, 5.163, 22.307], [2.459, 9.302, 22.033], [8.017, 2.4, 18.921], [9.461, 1.328, 21.843], [6.362, 8.588, 18.738], [7.709, 6.528, 23.779], [4.492, 9.679, 16.505], [2.28, 1.404, 19.738], [0.847, 5.262, 20.115], [9.408, 3.199, 14.443], [4.21, 3.724, 23.84], [9.063, 5.144, 14.649], [3.064, 8.36, 15.901], [5.885, 6.83, 19.721], [5.506, 6.107, 14.447], [7.381, 4.315, 17.856], [8.695, 9.407, 14.459], [9.685, 4.892, 18.102], [5.983, 0.614, 15.865], [8.084, 2.078, 12.315], [2.526, 5.628, 18.117], [2.055, 7.054, 14.572], [2.455, 3.456, 16.795], [3.769, 3.192, 15.645], [2.106, 5.288, 14.394], [9.431, 7.285, 14.655], [0.487, 7.126, 15.382], [8.872, 7.611, 18.302], [3.965, 1.631, 14.88], [7.921, 9.015, 17.89], [4.232, 8.07, 19.998], [2.576, 9.816, 14.583], [3.734, 4.635, 14.632], [5.188, 3.325, 16.702]]}, "structure_after_r2SCAN": {"cell_angstrom": [10.5, 10.5, 29.0], "elements": "O Si O Si O O Si Si O Si O Si O O O O Si O O O O Si Si O O O Si O O O O O Si O O O O Si O O O O Si O O Si Si Si O O O Si O O Si O O O O O O Si Si O O O O O Si Si Si Si O Hf O O Hf O O O Hf Hf O O O Hf O Hf O Hf O O Hf O O O O Hf O O O O O Hf Hf O O Hf Hf O O Hf Hf O Hf O O Hf O O O O O O O O Hf O Hf O Hf O O O O O O Hf O O O Hf Hf Hf Eu Eu Eu O Eu O O O O Al Al O Al O O Al O O O O", "tags": "00111000011111000101011110011001010101110110101111110011011000000000001111222222211212111121222212111111212122222222212111122221112212121111211111111111111111111111", "positions_angstrom": [[10.264, 2.8, 5.43], [2.263, 7.018, 6.974], [8.284, 5.67, 12.919], [9.208, 2.154, 13.628], [3.73, 6.292, 10.801], [3.798, 2.827, 8.219], [10.419, 5.594, 7.47], [8.931, 3.667, 5.938], [3.517, 6.931, 5.971], [5.03, 5.352, 10.835], [4.347, 1.147, 10.083], [3.927, 2.687, 9.805], [0.551, 2.829, 11.643], [5.877, 9.574, 10.9], [2.628, 7.058, 8.554], [5.298, 7.05, 7.795], [6.586, 6.3, 8.387], [8.429, 1.464, 14.842], [7.691, 7.498, 8.452], [8.638, 6.487, 10.587], [1.378, 5.684, 6.791], [1.032, 1.326, 12.106], [5.963, 9.38, 12.571], [9.228, 2.219, 9.81], [0.835, 0.156, 11.0], [4.754, 1.205, 6.278], [3.985, 2.627, 6.615], [6.85, 1.448, 10.132], [1.87, 4.732, 12.778], [5.816, 10.239, 8.248], [1.142, 0.468, 6.06], [5.535, 7.968, 13.188], [9.658, 3.0, 8.5], [5.014, 10.637, 13.104], [2.437, 2.69, 6.066], [4.938, 3.805, 10.41], [10.167, 6.987, 8.246], [7.649, 5.484, 11.451], [2.574, 3.176, 10.478], [7.436, 9.759, 13.127], [7.506, 3.908, 5.152], [1.635, 8.177, 10.562], [5.737, 0.293, 9.832], [3.308, 9.922, 7.37], [10.419, 1.013, 13.3], [5.055, 7.336, 6.208], [0.704, 9.413, 9.969], [9.047, 7.464, 9.354], [6.225, 5.925, 9.881], [7.747, 4.026, 10.745], [9.658, 8.846, 9.946], [1.572, 4.103, 11.357], [1.452, 8.335, 6.466], [1.031, 9.946, 8.466], [2.297, 6.75, 10.109], [2.53, 1.298, 12.722], [5.306, 8.948, 5.984], [1.334, 5.471, 10.434], [6.035, 5.448, 12.109], [5.923, 6.235, 5.342], [10.247, 4.506, 8.652], [1.723, 9.815, 7.045], [6.281, 4.722, 5.913], [6.855, 5.044, 7.403], [4.933, 3.802, 5.985], [8.547, 2.899, 7.321], [9.44, 5.187, 6.248], [0.447, 2.175, 7.915], [0.943, 2.064, 6.345], [4.836, 10.209, 6.942], [3.614, 0.65, 13.781], [7.958, 2.422, 10.786], [4.858, 6.965, 15.936], [1.545, 9.562, 18.131], [1.472, 6.872, 23.584], [1.467, 9.313, 23.646], [10.222, 2.926, 23.223], [3.218, 6.921, 21.625], [4.967, 6.87, 23.582], [3.219, 1.673, 21.641], [3.218, 8.167, 23.214], [5.023, 4.706, 18.1], [3.111, 0.427, 18.028], [10.218, 9.646, 21.832], [8.111, 9.673, 16.153], [6.721, 2.925, 23.223], [4.966, 0.737, 19.945], [6.92, 1.807, 19.473], [3.406, 8.492, 17.869], [3.264, 7.103, 19.5], [6.715, 6.925, 21.624], [1.345, 8.601, 16.367], [1.471, 5.508, 22.107], [3.219, 4.391, 21.826], [8.47, 9.314, 23.647], [1.469, 4.07, 23.642], [8.419, 0.468, 20.08], [10.219, 8.169, 23.216], [0.919, 5.598, 15.274], [1.423, 8.108, 19.463], [6.358, 0.962, 17.792], [6.529, 6.094, 17.958], [3.614, 3.444, 18.918], [10.348, 6.679, 19.466], [4.969, 10.76, 22.123], [1.447, 0.343, 20.01], [10.222, 6.921, 21.628], [1.821, 4.339, 18.028], [8.47, 10.761, 22.126], [6.72, 4.396, 21.828], [8.47, 1.628, 23.6], [3.22, 2.923, 23.224], [1.469, 10.76, 22.124], [10.223, 4.391, 21.824], [8.472, 5.508, 22.105], [1.472, 1.626, 23.6], [4.967, 9.312, 23.644], [10.135, 1.401, 19.466], [4.97, 1.626, 23.599], [8.07, 5.355, 15.686], [4.952, 5.83, 19.993], [8.443, 5.934, 19.945], [1.199, 2.657, 18.995], [6.72, 9.65, 21.836], [8.473, 4.07, 23.638], [6.72, 1.677, 21.641], [6.718, 8.168, 23.214], [6.427, 3.64, 19.058], [5.096, 9.818, 18.316], [10.138, 10.44, 18.046], [4.969, 5.507, 22.107], [3.218, 9.646, 21.832], [8.751, 2.602, 18.722], [10.22, 1.672, 21.642], [7.045, 8.966, 18.623], [8.467, 6.873, 23.578], [5.124, 9.696, 16.306], [3.033, 1.694, 19.542], [1.621, 5.621, 19.994], [9.824, 3.563, 14.013], [4.968, 4.069, 23.64], [9.51, 5.457, 14.44], [3.631, 8.425, 15.77], [6.637, 7.197, 19.56], [6.003, 6.077, 14.434], [8.261, 4.642, 17.848], [9.191, 9.66, 14.309], [10.459, 5.214, 18.049], [6.414, 0.819, 15.57], [8.229, 2.069, 12.32], [3.238, 5.825, 17.944], [2.557, 7.217, 14.392], [2.523, 3.609, 16.364], [4.003, 3.393, 15.46], [2.454, 5.44, 14.239], [9.967, 7.552, 14.356], [0.987, 7.389, 15.18], [9.46, 7.877, 18.238], [4.254, 1.809, 14.757], [8.614, 9.326, 17.774], [4.924, 8.341, 19.778], [2.941, 9.954, 14.573], [4.054, 4.741, 14.331], [5.446, 3.706, 16.424]]}, "run_times": ["melt and quench of 2 cells with the learned potential PET-MAD, 64 runs (164 atoms): 2,429 to 6,359 s each on 4 vCPUs (AMD EPYC, Intel Xeon).", "r²SCAN relaxation in VASP, 128 runs (164 atoms): 1,006 to 4,947 s each on 16 vCPUs (AMD EPYC, Intel Xeon).", "HSE06 single point in VASP, 4 runs (164 atoms): 1,212 to 1,855 s each on 16 vCPUs (AMD EPYC)."]}